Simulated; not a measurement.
{"formula": "SrNH", "space_group": "Pnma", "property": "point defect", "of": {"defect": "Co on Sr's site"}, "method": {"name": "r²SCAN supercell at one k-point, searched from several starting structures in PBEsol, corrected for its size, and set against HSE06's band edges", "program": "VASP 6.6.1, with our DFT code for the band edges and the permittivity, and pydefect 0.10.1 for the correction", "known_error": "Twenty-nine levels of Ti to Cu, nearly all in tetrahedral semiconductors, were 0.2 eV from measured ones on average, but both in gaps of over 3.5 eV were 0.8 too high; formation energies were 0.5 eV off for Schottky and Frenkel pairs, nearly all in halides, and a like calculation of neutral oxygen vacancies was 0.8 eV off."}, "notes": ["Charges from +3 to −3 were calculated, in a supercell of 72 atoms whose images lie 10.2 Å apart. There, at one mean-value k-point, away from Γ, VASP relaxed 42 defect structures with PBEsol, and then, with r²SCAN, the best at each charge that the defect held. A relaxation stops, often at its first step in the second functional, once it is predicted to gain under 4 meV more in the first or 8 meV in the second, and that gain is counted. One that runs out of steps may have up to 50 meV left. The size correction (after Kumagai and Oba) uses a static permittivity of 18 to 45 by axis.", "Only the nearest neighbours are listed, so longer bonds may be left out.", "The remaining notes are on the crystal's structure and ground state.", "The gap in r²SCAN is typically 20 to 30% too narrow, by our tests."], "caution": "Some of these results are doubtful; see the notes after them.", "values": {"stable_charges": null, "transition_levels": null, "formation_energy_with_fermi_level_at_valence_band_top_eV": null, "formation_energy_with_fermi_level_in_mid_gap_eV": null}, "structure": {"cell": {"a": 7.535, "b": 3.945, "c": 5.6}, "sites": [["Sr", "4c", 0.1472, 0.25, 0.1918], ["N", "4c", 0.1156, 0.25, 0.7371], ["H", "4c", 0.018, 0.25, 0.6084]], "relaxed_in": "r²SCAN", "starting_structure": "a calculated one from the Materials Project"}, "ground_state": {"method": "r²SCAN", "program": "our DFT code", "energy_above_hull_meV_per_atom": 0, "magnetic_order": "none"}, "notes_on_the_results": {"notes": ["The band edges are HSE06's, by our DFT code, 3.2 eV apart. Aligned by the mean electrostatic potential, HSE06's valence-band top lies 0.55 eV below r²SCAN's, and its conduction-band bottom 0.23 eV above r²SCAN's, whose gap is 2.38 eV with the supercell's settings. Unless it is said below, a deep level stays put while those edges move, so its depth changes by that edge's shift.", "The defect's levels aren't settled, since at a charge of +1, −2 and −3 a run didn't finish or didn't settle.", "The study goes on without counting those runs of the defect, so none of the numbers below is settled. As the Fermi level rises through the gap, the defect's charge goes from +3 to +2, then +1, then 0, then −1, then −2. (+3/+2) lies 0.03 eV above the valence-band top and 3.14 eV below the conduction-band bottom. (+2/+1) lies 0.16 eV above the valence-band top and 3.02 eV below the conduction-band bottom. (+1/0) lies 0.73 eV above the valence-band top and 2.45 eV below the conduction-band bottom. (0/−1) lies 2.09 eV above the valence-band top and 1.08 eV below the conduction-band bottom. (−1/−2) lies 2.42 eV above the valence-band top and 0.75 eV below the conduction-band bottom.", "At a charge of +1, it has 3 N at 1.78 Å and 1 H at 2.08 Å, where Sr had 3 H at 2.53 to 2.59 Å and 6 N at 2.56 to 3.06 Å (of which 3 N are now 3.79 to 3.82 Å away and 3 H are now 2.83 to 2.90 Å away), and lies 1.0 Å off the site, and one H atom has moved 2.0 Å towards the defect's site. At a charge of 0, with three unpaired electrons and 86% of the atoms' spin on one Co, it has 3 N at 1.93 to 2.01 Å and 2 H at 2.18 to 2.29 Å, where Sr had 3 H at 2.53 to 2.59 Å and 6 N at 2.56 to 3.06 Å (of which 3 N are now 3.78 to 3.89 Å away and 3 H are now 2.80 to 2.96 Å away), and lies 1.0 Å off the site, and one H atom has moved 1.8 Å towards the defect's site. At a charge of +2, with three unpaired electrons and 77% of the atoms' spin on one Co, it has 4 N at 1.87 to 1.92 Å and 3 H at 2.25 to 2.67 Å, where Sr had 3 H at 2.53 to 2.59 Å and 6 N at 2.56 to 3.06 Å (of which 2 N are now 3.61 to 3.82 Å away and 1 H is now 2.85 Å away), and lies 0.6 Å off the site, and one H atom has moved 1.8 Å towards the defect's site. At a charge of +3, with four unpaired electrons and 73% of the atoms' spin on one Co, it has 4 N at 1.86 to 2.00 Å and 3 H at 2.23 to 2.67 Å, where Sr had 3 H at 2.53 to 2.59 Å and 6 N at 2.56 to 3.06 Å (of which 2 N are now 2.89 to 3.67 Å away), and lies 1.0 Å off the site, and one N atom has moved 2.7 Å off its site, and two N have formed a bond of 1.28 Å. At a charge of −1, with two unpaired electrons and 94% of the atoms' spin on one Co, it has 3 N at 2.04 to 2.16 Å and 2 H at 2.18 to 2.26 Å, where Sr had 3 H at 2.53 to 2.59 Å and 6 N at 2.56 to 3.06 Å (of which 3 N are now 3.83 to 3.89 Å away and 3 H are now 2.86 to 2.95 Å away), and lies 1.1 Å off the site, and one H atom has moved 1.9 Å towards the defect's site.", "Formation energy, not settled: 2.32 eV with the Fermi level in mid-gap (1.41 eV at the valence-band top and 0.50 eV at the conduction-band bottom), under the conditions of growth that favour the defect most, with chemical potentials, counted from the elements at 0 K, of −0.04 eV for Co and −0.72 eV for Sr, in equilibrium with H₂ gas at 1000 K and 1 bar, N₂ gas at 1000 K and 1 bar and solid SrCoN from our own calculations.", "At a charge of −1 the defect can capture a hole from the valence-band top, which frees 2.09 eV. Its luminescence isn't settled, since its levels aren't, so these numbers are only for information. The atoms then move, by 2.9 amu^½ Å in mass-weighted distance, and give 0.88 eV to phonons, so the emission peaks at 1.21 eV. Of that relaxation, 0.39 eV is the correction for the cell's size, mostly for the ions' polarisation beyond it. The motion and its forces are only those within the cell. By the forces that set off that motion, the phonons' mean energy is 52 meV, and so the Huang–Rhys factor is 17. That makes the band 0.51 eV wide at half its height in the cold, and 0.58 eV at 300 K. The two states' parabolas cross 0.41 eV up, which is the classical barrier to capture without light. Any error in HSE06's gap passes into these energies.", "At a charge of +3, +2, +1, −2 and −3 at least one starting structure didn't settle, or rearranged the whole cell, and is left out. Where Co has a partly filled d or f shell, its levels are less sure, since r²SCAN misplaces such a shell. The spin isn't settled, since with no unpaired electrons the charge of +3 lies only about 0.06 eV higher than with four; and with two unpaired electrons the charge of +1 lies only about 0.06 eV higher than with none. That near the valence-band top, and at so high a charge, (+3/+2) and (+2/+1) may not lie in the gap at all, given the error of the correction for the cell's size.", "The remaining notes are on the crystal's structure and ground state.", "Learned potentials relaxed some other structures of this formula and put them higher, and DFT didn't calculate them, so one may still be lower."]}, "run_times": {"this_property": ["Our DFT code, r²SCAN single point (12 atoms, 48 k-points): 6 s on 4 vCPUs (Intel Xeon).", "Our DFT code, HSE06 single point with band energies (12 atoms, 64 k-points, bands at 1 k-point): 32 s on 16 vCPUs (AMD EPYC).", "Our DFT code, r²SCAN single point with band energies (12 atoms, 108 k-points, bands at 4 k-points): 8 s on 4 vCPUs (Intel Xeon).", "Our DFT code, r²SCAN DFPT Γ-point phonons, permittivity and Born charges with their ground state (12 atoms, 96 k-points, further k-points of its own for the field's response): 24 s on 16 vCPUs (AMD EPYC).", "pydefect, finite-size charge corrections, 46 runs: 2 to 4 s each on 4 vCPUs, summing to 1.9 min.", "Its runs, timed or not, include those on the perfect crystal, and any on an element, but not those behind its hull of competing phases."]}}